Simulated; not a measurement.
{"material": "amorphous Si₆₆Y₂₃La₁₁ oxide", "family": "silicate, aluminate and oxynitride glasses", "design": {"Al": 0, "Mg": 0, "Sr": 0, "La": 11, "Y": 23, "Sc": 0, "Ta": 0, "Ti": 0, "nitrogen": 0}, "nominal_atomic_percent": {"Si": 23.32, "Y": 8.13, "La": 3.89, "O": 64.66}, "method": "A learned potential (a NEP fitted to r²SCAN) cooled 16 melts of about 399 atoms from 3906 K at 7 K/ps in LAMMPS. Anions were kept from pairing in the melts, and any percentage of N in the name is of the anions. The densities and neighbours are the potential's, at 300 K, over the 16 that stayed amorphous. The mean coordination counts the anions around a cation, which lie within 3.2 Å of La, 2.1 Å of Si and 3 Å of Y. The neighbours are counted in the same way. The rest are means over small cells, which the potential quenched faster. r²SCAN in the DFT code relaxed the atoms without spin, in a cell whose volume the potential had set, and HSE06 was run on the result. A gap lies between a cell's highest filled and lowest empty levels at Γ, so tail and defect states count. The formation energy is from the elements' crystals and O₂ and N₂ molecules, with no correction. The quench is many orders of magnitude faster than any real melt's, and the glass has no hydrogen or pores, so a deposited film may be denser or lighter. This composition may crystallise or unmix when it is really melted.", "check_against_measurements": {"summary": "This method's density was compared with 56 measurements on bulk silicate, aluminate and oxynitride glasses, of which 23 were new after the potential's last refit. It was 4% low on average and 11% low at worst, in the only glass with Ta, and a change between two glasses was off by 3.7% (root mean square). Only one glass had Ti, and every one with nitrogen also had Mg, Sr, Sc, Y or La. The number density is the same quantity over the known mean mass, so it has the same errors. No deposited film was compared, and nor was any gap, formation energy or coordination number.", "properties": {"density": {"bar": "met", "least_change_taken_as_resolved": "8%"}, "number density": {"bar": "met", "least_change_taken_as_resolved": "8%"}}}, "density_g_per_cm3": {"mean": 3.413, "standard_error": 0.012}, "atoms_per_nm3": {"mean": 69.613, "standard_error": 0.265}, "mean_coordination": {"mean": 4.887, "standard_error": 0.01}, "formation_energy_ev_per_atom": {"mean": -3.205, "standard_error": 0.003}, "r2scan_gap_ev": {"mean": 4.679, "standard_error": 0.058}, "hse06_gap_ev": {"mean": 5.868, "standard_error": 0.064}, "each_glass_density_g_per_cm3": [3.382, 3.424, 3.444, 3.491, 3.415, 3.398, 3.335, 3.527, 3.32, 3.398, 3.397, 3.397, 3.41, 3.422, 3.434, 3.419], "neighbours": {"La": {"O": {"number": 7.032, "distance_angstrom": 2.576}}, "Si": {"O": {"number": 4.003, "distance_angstrom": 1.632}}, "Y": {"O": {"number": 6.395, "distance_angstrom": 2.358}}}, "small_cells": {"asked": 6, "relaxed": 6, "with_hse06": 6, "whose_relaxation_ended_early": 0, "with_crystalline_order": 0}, "run_times": ["a learned potential's quench at 7 K/ps in LAMMPS, 4 melts to a run, 4 runs (399 atoms): 2,894 to 4,632 s each on 4 vCPUs (AMD EPYC).", "a learned potential's quench of 6 small cells in LAMMPS (82 atoms): 246 s on 4 vCPUs (AMD EPYC).", "r²SCAN relaxation, 6 runs (82 atoms): 25 to 73 s each on 16 vCPUs (AMD EPYC, Intel Xeon).", "r²SCAN single point, 6 runs (82 atoms): 8 to 16 s each on 16 vCPUs (Intel Xeon).", "HSE06 single point, 6 runs (82 atoms): 26 to 38 s each on 16 vCPUs (Intel Xeon)."]}